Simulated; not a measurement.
{"series": "insertion in a surface bond, as the crystal changes (reaction: SiCl₂(g) + H* → SiHCl₂*; face: (110); cover of the other sites: H)", "what_changes": "the crystal", "about": "These values are gathered from the members' own records, and the series may have further members that aren't given here. A pair of members is compared in the methods that have both. The methods disagree on it if two put it in opposite orders, each by more than any stated margin, and it's otherwise too close to tell if one is within that margin. Signs are counted likewise. A percentage is null where the mean size is within the margin. Agreement between methods doesn't show that they're right.", "quantities": [{"quantity": "the barrier from the lowest earlier minimum on the surface to the saddle, in eV", "methods_and_checks": ["Plane-wave PAW DFT on slabs in the DFT code, with no zero-point terms. A learned potential proposed the structures, r²SCAN+rVV10 converged them, and any other method is a single point on those. This sort of step hasn't been checked against measurements. Where 17 of our saddles' energies from the gas were set against experiments, mostly for small molecules on silicon and metals, r²SCAN+rVV10 was off by 0.38 eV on average (70% of their mean size), and too low in 16. On the same structures the error was 0.30 eV (55%) in rev-vdW-DF2, 0.28 eV (51%) in RPBE. RPBE has no dispersion term, so can put a state that dispersion binds, as it does a large adsorbed molecule, far too high. The methods' agreement is therefore also counted without it. A value “on a cluster” is a hybrid's on the slab, corrected to the named method on a cluster that is cut from it, and so isn't independent of that hybrid's."], "members": [{"member": "Ge, at a surface Ge atom", "r²SCAN+rVV10": 0.66, "CCSD(T) on a cluster": 0.77, "HSE06-D3(BJ)": 0.68, "rev-vdW-DF2": 0.72, "RPBE": 0.75, "ωB97M-V": 0.82}, {"member": "Si, at a surface Si atom", "r²SCAN+rVV10": 0.57, "CCSD(T) on a cluster": 0.72, "HSE06-D3(BJ)": 0.61, "rev-vdW-DF2": 0.7, "RPBE": 0.73, "ωB97M-V": 0.8}], "agreement": {"margin": 0.03, "all methods but CCSD(T) on a cluster and RPBE": {"on_each_member's_sign": {"agree": 2, "disagree": 0}, "on_each_pair's_order": {"agree": 0, "disagree": 0, "too_close_to_tell": 1}}, "all methods": {"on_each_member's_sign": {"agree": 2, "disagree": 0}, "on_each_pair's_order": {"agree": 0, "disagree": 0, "too_close_to_tell": 1}}, "HSE06-D3(BJ) against r²SCAN+rVV10": {"on_each_member's_sign": {"agree": 2, "disagree": 0}, "on_each_pair's_order": {"agree": 1, "disagree": 0}, "mean_difference": 0.03, "mean_absolute_difference_as_percent_of_the_mean_size": 4.9, "mean_absolute_difference_in_changes_between_members_as_percent_of_their_mean_size": 22.2}, "rev-vdW-DF2 against r²SCAN+rVV10": {"on_each_member's_sign": {"agree": 2, "disagree": 0}, "on_each_pair's_order": {"agree": 0, "disagree": 0, "too_close_to_tell": 1}, "mean_difference": 0.095, "mean_absolute_difference_as_percent_of_the_mean_size": 15.4, "mean_absolute_difference_in_changes_between_members_as_percent_of_their_mean_size": 77.8}, "ωB97M-V against r²SCAN+rVV10": {"on_each_member's_sign": {"agree": 2, "disagree": 0}, "on_each_pair's_order": {"agree": 0, "disagree": 0, "too_close_to_tell": 1}, "mean_difference": 0.195, "mean_absolute_difference_as_percent_of_the_mean_size": 31.7, "mean_absolute_difference_in_changes_between_members_as_percent_of_their_mean_size": 77.8}, "CCSD(T) on a cluster against r²SCAN+rVV10": {"on_each_member's_sign": {"agree": 2, "disagree": 0}, "on_each_pair's_order": {"agree": 1, "disagree": 0}, "mean_difference": 0.13, "mean_absolute_difference_as_percent_of_the_mean_size": 21.1, "mean_absolute_difference_in_changes_between_members_as_percent_of_their_mean_size": 44.4}, "RPBE against r²SCAN+rVV10": {"on_each_member's_sign": {"agree": 2, "disagree": 0}, "on_each_pair's_order": {"agree": 0, "disagree": 0, "too_close_to_tell": 1}, "mean_difference": 0.125, "mean_absolute_difference_as_percent_of_the_mean_size": 20.3, "mean_absolute_difference_in_changes_between_members_as_percent_of_their_mean_size": 77.8}}}, {"quantity": "the largest rise on the whole way from the reactants to the products, any desorption included, in eV", "methods_and_checks": ["Plane-wave PAW DFT on slabs in the DFT code, with no zero-point terms. A learned potential proposed the structures, r²SCAN+rVV10 converged them, and any other method is a single point on those. This sort of step hasn't been checked against measurements. Where 17 of our saddles' energies from the gas were set against experiments, mostly for small molecules on silicon and metals, r²SCAN+rVV10 was off by 0.38 eV on average (70% of their mean size), and too low in 16. On the same structures the error was 0.30 eV (55%) in rev-vdW-DF2, 0.28 eV (51%) in RPBE. RPBE has no dispersion term, so can put a state that dispersion binds, as it does a large adsorbed molecule, far too high. The methods' agreement is therefore also counted without it. A value “on a cluster” is a hybrid's on the slab, corrected to the named method on a cluster that is cut from it, and so isn't independent of that hybrid's."], "members": [{"member": "Ge, at a surface Ge atom", "r²SCAN+rVV10": 0.66, "CCSD(T) on a cluster": 0.77, "HSE06-D3(BJ)": 0.68, "rev-vdW-DF2": 0.72, "RPBE": 0.75, "ωB97M-V": 0.82}, {"member": "Si, at a surface Si atom", "r²SCAN+rVV10": 0.57, "CCSD(T) on a cluster": 0.72, "HSE06-D3(BJ)": 0.61, "rev-vdW-DF2": 0.7, "RPBE": 0.81, "ωB97M-V": 0.8}], "agreement": {"margin": 0.03, "all methods but CCSD(T) on a cluster and RPBE": {"on_each_member's_sign": {"agree": 2, "disagree": 0}, "on_each_pair's_order": {"agree": 0, "disagree": 0, "too_close_to_tell": 1}}, "all methods": {"on_each_member's_sign": {"agree": 2, "disagree": 0}, "on_each_pair's_order": {"agree": 0, "disagree": 1}}, "HSE06-D3(BJ) against r²SCAN+rVV10": {"on_each_member's_sign": {"agree": 2, "disagree": 0}, "on_each_pair's_order": {"agree": 1, "disagree": 0}, "mean_difference": 0.03, "mean_absolute_difference_as_percent_of_the_mean_size": 4.9, "mean_absolute_difference_in_changes_between_members_as_percent_of_their_mean_size": 22.2}, "rev-vdW-DF2 against r²SCAN+rVV10": {"on_each_member's_sign": {"agree": 2, "disagree": 0}, "on_each_pair's_order": {"agree": 0, "disagree": 0, "too_close_to_tell": 1}, "mean_difference": 0.095, "mean_absolute_difference_as_percent_of_the_mean_size": 15.4, "mean_absolute_difference_in_changes_between_members_as_percent_of_their_mean_size": 77.8}, "ωB97M-V against r²SCAN+rVV10": {"on_each_member's_sign": {"agree": 2, "disagree": 0}, "on_each_pair's_order": {"agree": 0, "disagree": 0, "too_close_to_tell": 1}, "mean_difference": 0.195, "mean_absolute_difference_as_percent_of_the_mean_size": 31.7, "mean_absolute_difference_in_changes_between_members_as_percent_of_their_mean_size": 77.8}, "CCSD(T) on a cluster against r²SCAN+rVV10": {"on_each_member's_sign": {"agree": 2, "disagree": 0}, "on_each_pair's_order": {"agree": 1, "disagree": 0}, "mean_difference": 0.13, "mean_absolute_difference_as_percent_of_the_mean_size": 21.1, "mean_absolute_difference_in_changes_between_members_as_percent_of_their_mean_size": 44.4}, "RPBE against r²SCAN+rVV10": {"on_each_member's_sign": {"agree": 2, "disagree": 0}, "on_each_pair's_order": {"agree": 0, "disagree": 1}, "mean_difference": 0.165, "mean_absolute_difference_as_percent_of_the_mean_size": 26.8, "mean_absolute_difference_in_changes_between_members_as_percent_of_their_mean_size": 166.7}}}, {"quantity": "the saddle's energy from the gas, in eV", "methods_and_checks": ["Plane-wave PAW DFT on slabs in the DFT code, with no zero-point terms. A learned potential proposed the structures, r²SCAN+rVV10 converged them, and any other method is a single point on those. This sort of step hasn't been checked against measurements. Where 17 of our saddles' energies from the gas were set against experiments, mostly for small molecules on silicon and metals, r²SCAN+rVV10 was off by 0.38 eV on average (70% of their mean size), and too low in 16. On the same structures the error was 0.30 eV (55%) in rev-vdW-DF2, 0.28 eV (51%) in RPBE. RPBE has no dispersion term, so can put a state that dispersion binds, as it does a large adsorbed molecule, far too high. The methods' agreement is therefore also counted without it. A value “on a cluster” is a hybrid's on the slab, corrected to the named method on a cluster that is cut from it, and so isn't independent of that hybrid's."], "members": [{"member": "Ge, at a surface Ge atom", "r²SCAN+rVV10": 0.02, "CCSD(T) on a cluster": 0.35, "HSE06-D3(BJ)": -0.08, "rev-vdW-DF2": 0.13, "RPBE": 0.69, "ωB97M-V": 0.4}, {"member": "Si, at a surface Si atom", "r²SCAN+rVV10": 0.05, "CCSD(T) on a cluster": 0.35, "HSE06-D3(BJ)": -0.05, "rev-vdW-DF2": 0.21, "RPBE": 0.81, "ωB97M-V": 0.42}], "agreement": {"margin": 0.03, "all methods but CCSD(T) on a cluster and RPBE": {"on_each_member's_sign": {"agree": 0, "disagree": 2}, "on_each_pair's_order": {"agree": 0, "disagree": 0, "too_close_to_tell": 1}}, "all methods": {"on_each_member's_sign": {"agree": 0, "disagree": 2}, "on_each_pair's_order": {"agree": 0, "disagree": 0, "too_close_to_tell": 1}}, "HSE06-D3(BJ) against r²SCAN+rVV10": {"on_each_member's_sign": {"agree": 0, "disagree": 1, "too_close_to_tell": 1}, "on_each_pair's_order": {"agree": 0, "disagree": 0, "too_close_to_tell": 1}, "mean_difference": -0.1, "mean_absolute_difference_as_percent_of_the_mean_size": 285.7, "mean_absolute_difference_in_changes_between_members_as_percent_of_their_mean_size": 0.0}, "rev-vdW-DF2 against r²SCAN+rVV10": {"on_each_member's_sign": {"agree": 1, "disagree": 0, "too_close_to_tell": 1}, "on_each_pair's_order": {"agree": 0, "disagree": 0, "too_close_to_tell": 1}, "mean_difference": 0.135, "mean_absolute_difference_as_percent_of_the_mean_size": 385.7, "mean_absolute_difference_in_changes_between_members_as_percent_of_their_mean_size": 166.7}, "ωB97M-V against r²SCAN+rVV10": {"on_each_member's_sign": {"agree": 1, "disagree": 0, "too_close_to_tell": 1}, "on_each_pair's_order": {"agree": 0, "disagree": 0, "too_close_to_tell": 1}, "mean_difference": 0.375, "mean_absolute_difference_as_percent_of_the_mean_size": 1071.4, "mean_absolute_difference_in_changes_between_members_as_percent_of_their_mean_size": 33.3}, "CCSD(T) on a cluster against r²SCAN+rVV10": {"on_each_member's_sign": {"agree": 1, "disagree": 0, "too_close_to_tell": 1}, "on_each_pair's_order": {"agree": 0, "disagree": 0, "too_close_to_tell": 1}, "mean_difference": 0.315, "mean_absolute_difference_as_percent_of_the_mean_size": 900.0, "mean_absolute_difference_in_changes_between_members_as_percent_of_their_mean_size": 100.0}, "RPBE against r²SCAN+rVV10": {"on_each_member's_sign": {"agree": 1, "disagree": 0, "too_close_to_tell": 1}, "on_each_pair's_order": {"agree": 0, "disagree": 0, "too_close_to_tell": 1}, "mean_difference": 0.715, "mean_absolute_difference_as_percent_of_the_mean_size": 2042.9, "mean_absolute_difference_in_changes_between_members_as_percent_of_their_mean_size": 300.0}}}, {"quantity": "the adsorption energy, in eV", "methods_and_checks": ["Plane-wave PAW DFT on slabs in the DFT code, with no zero-point terms. A learned potential proposed the structures, r²SCAN+rVV10 converged them, and any other method is a single point on those. This sort of step hasn't been checked against measurements. Where 17 of our saddles' energies from the gas were set against experiments, mostly for small molecules on silicon and metals, r²SCAN+rVV10 was off by 0.38 eV on average (70% of their mean size), and too low in 16. On the same structures the error was 0.30 eV (55%) in rev-vdW-DF2, 0.28 eV (51%) in RPBE. RPBE has no dispersion term, so can put a state that dispersion binds, as it does a large adsorbed molecule, far too high. The methods' agreement is therefore also counted without it. A value “on a cluster” is a hybrid's on the slab, corrected to the named method on a cluster that is cut from it, and so isn't independent of that hybrid's."], "members": [{"member": "Ge, at a surface Ge atom", "r²SCAN+rVV10": -0.64, "CCSD(T) on a cluster": -0.42, "HSE06-D3(BJ)": -0.76, "rev-vdW-DF2": -0.59, "RPBE": -0.06, "ωB97M-V": -0.41}, {"member": "Si, at a surface Si atom", "r²SCAN+rVV10": -0.52, "CCSD(T) on a cluster": -0.37, "HSE06-D3(BJ)": -0.65, "rev-vdW-DF2": -0.49, "RPBE": 0.08, "ωB97M-V": -0.38}], "agreement": {"margin": 0.03, "all methods but CCSD(T) on a cluster and RPBE": {"on_each_member's_sign": {"agree": 2, "disagree": 0}, "on_each_pair's_order": {"agree": 0, "disagree": 0, "too_close_to_tell": 1}}, "all methods": {"on_each_member's_sign": {"agree": 1, "disagree": 1}, "on_each_pair's_order": {"agree": 0, "disagree": 0, "too_close_to_tell": 1}}, "HSE06-D3(BJ) against r²SCAN+rVV10": {"on_each_member's_sign": {"agree": 2, "disagree": 0}, "on_each_pair's_order": {"agree": 1, "disagree": 0}, "mean_difference": -0.125, "mean_absolute_difference_as_percent_of_the_mean_size": 21.6, "mean_absolute_difference_in_changes_between_members_as_percent_of_their_mean_size": 8.3}, "rev-vdW-DF2 against r²SCAN+rVV10": {"on_each_member's_sign": {"agree": 2, "disagree": 0}, "on_each_pair's_order": {"agree": 1, "disagree": 0}, "mean_difference": 0.04, "mean_absolute_difference_as_percent_of_the_mean_size": 6.9, "mean_absolute_difference_in_changes_between_members_as_percent_of_their_mean_size": 16.7}, "ωB97M-V against r²SCAN+rVV10": {"on_each_member's_sign": {"agree": 2, "disagree": 0}, "on_each_pair's_order": {"agree": 0, "disagree": 0, "too_close_to_tell": 1}, "mean_difference": 0.185, "mean_absolute_difference_as_percent_of_the_mean_size": 31.9, "mean_absolute_difference_in_changes_between_members_as_percent_of_their_mean_size": 75.0}, "CCSD(T) on a cluster against r²SCAN+rVV10": {"on_each_member's_sign": {"agree": 2, "disagree": 0}, "on_each_pair's_order": {"agree": 1, "disagree": 0}, "mean_difference": 0.185, "mean_absolute_difference_as_percent_of_the_mean_size": 31.9, "mean_absolute_difference_in_changes_between_members_as_percent_of_their_mean_size": 58.3}, "RPBE against r²SCAN+rVV10": {"on_each_member's_sign": {"agree": 1, "disagree": 1}, "on_each_pair's_order": {"agree": 1, "disagree": 0}, "mean_difference": 0.59, "mean_absolute_difference_as_percent_of_the_mean_size": 101.7, "mean_absolute_difference_in_changes_between_members_as_percent_of_their_mean_size": 16.7}}}, {"quantity": "the reaction energy, in eV", "methods_and_checks": ["Plane-wave PAW DFT on slabs in the DFT code, with no zero-point terms. A learned potential proposed the structures, r²SCAN+rVV10 converged them, and any other method is a single point on those. This sort of step hasn't been checked against measurements. Where 17 of our saddles' energies from the gas were set against experiments, mostly for small molecules on silicon and metals, r²SCAN+rVV10 was off by 0.38 eV on average (70% of their mean size), and too low in 16. On the same structures the error was 0.30 eV (55%) in rev-vdW-DF2, 0.28 eV (51%) in RPBE. RPBE has no dispersion term, so can put a state that dispersion binds, as it does a large adsorbed molecule, far too high. The methods' agreement is therefore also counted without it. A value “on a cluster” is a hybrid's on the slab, corrected to the named method on a cluster that is cut from it, and so isn't independent of that hybrid's."], "members": [{"member": "Ge, at a surface Ge atom", "r²SCAN+rVV10": -2.1, "CCSD(T) on a cluster": -2.0, "HSE06-D3(BJ)": -2.21, "rev-vdW-DF2": -1.77, "RPBE": -1.18, "ωB97M-V": -1.88}, {"member": "Si, at a surface Si atom", "r²SCAN+rVV10": -1.92, "CCSD(T) on a cluster": -1.83, "HSE06-D3(BJ)": -2.05, "rev-vdW-DF2": -1.61, "RPBE": -1.0, "ωB97M-V": -1.7}], "agreement": {"margin": 0.03, "all methods but CCSD(T) on a cluster and RPBE": {"on_each_member's_sign": {"agree": 2, "disagree": 0}, "on_each_pair's_order": {"agree": 1, "disagree": 0}}, "all methods": {"on_each_member's_sign": {"agree": 2, "disagree": 0}, "on_each_pair's_order": {"agree": 1, "disagree": 0}}, "HSE06-D3(BJ) against r²SCAN+rVV10": {"on_each_member's_sign": {"agree": 2, "disagree": 0}, "on_each_pair's_order": {"agree": 1, "disagree": 0}, "mean_difference": -0.12, "mean_absolute_difference_as_percent_of_the_mean_size": 6.0, "mean_absolute_difference_in_changes_between_members_as_percent_of_their_mean_size": 11.1}, "rev-vdW-DF2 against r²SCAN+rVV10": {"on_each_member's_sign": {"agree": 2, "disagree": 0}, "on_each_pair's_order": {"agree": 1, "disagree": 0}, "mean_difference": 0.32, "mean_absolute_difference_as_percent_of_the_mean_size": 15.9, "mean_absolute_difference_in_changes_between_members_as_percent_of_their_mean_size": 11.1}, "ωB97M-V against r²SCAN+rVV10": {"on_each_member's_sign": {"agree": 2, "disagree": 0}, "on_each_pair's_order": {"agree": 1, "disagree": 0}, "mean_difference": 0.22, "mean_absolute_difference_as_percent_of_the_mean_size": 10.9, "mean_absolute_difference_in_changes_between_members_as_percent_of_their_mean_size": 0.0}, "CCSD(T) on a cluster against r²SCAN+rVV10": {"on_each_member's_sign": {"agree": 2, "disagree": 0}, "on_each_pair's_order": {"agree": 1, "disagree": 0}, "mean_difference": 0.095, "mean_absolute_difference_as_percent_of_the_mean_size": 4.7, "mean_absolute_difference_in_changes_between_members_as_percent_of_their_mean_size": 5.6}, "RPBE against r²SCAN+rVV10": {"on_each_member's_sign": {"agree": 2, "disagree": 0}, "on_each_pair's_order": {"agree": 1, "disagree": 0}, "mean_difference": 0.92, "mean_absolute_difference_as_percent_of_the_mean_size": 45.8, "mean_absolute_difference_in_changes_between_members_as_percent_of_their_mean_size": 0.0}}}]}